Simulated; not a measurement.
{"material": "amorphous SiO₂/largely crystalline HfO₂ with an oxide layer of 75% Sn and 25% Sc", "family": "dipole layers between amorphous silica and largely crystalline hafnia", "design": {"dopant": "Sc", "codopant": "Sn", "share": 75}, "added_cations_1e14_per_cm2": {"Sc": 1.81, "Sn": 5.44}, "method": "Learned potentials made this structure. NEP89 quenched the two films, and PET-MAD relaxed them, and then, with every mass set to 25 u, melted the middle of the stack at 5000 K, held it at 3200 K for 4.5 ps, cooled it to 1400 K in 9 ps and then to 100 K, and relaxed it. r²SCAN at 500 eV (PAW, Γ point, dipole correction) then relaxed it for up to 12 steps, towards 0.12 eV/Å. Atoms tagged 0 stayed where the potentials put them, and those tagged 2 moved as one body. The undoped stacks' and crystalline oxides' values were calculated beforehand in the DFT code, with the same PAW files. A threshold shift is the vacuum step of a blank, which is the same stack with a layer of HfO₂, less this stack's.", "check_against_measurements": "This method missed its check: for six elements, differences between mean shifts were 0.32 V off, where 0.25 was allowed and predicting no change gives 0.44. That supports a large change's direction, and not its size. The other quantities are unchecked. Measured with Sc alone, in other stacks: −0.05 V for a whole film of its oxide, with fixed charge taken out (Adachi et al., ECS Transactions 11(4), 157, 2007). No measured shift was compared for Sn.", "limits": "There is no silicon channel, gate metal or fixed charge, and the layer was put at the interface by hand. The potentials have no explicit long-range electrostatics. PET-MAD's energies favour large dipoles more than r²SCAN's do, so it probably exaggerates differences between layers. The slab's free faces can set its gap. The melt's height is fixed by an assumed volume for each oxide, which the added thickness mostly repeats.", "note": "This is one small glass. Its step scatters from glass to glass by 0.6 to 1.2 V, depending on the layer, so only the mean of many is a prediction. A state's shares are as the DFT code divides it among the atoms, and another division would give other shares.", "zero_of_the_shifts": "The blank only adds HfO₂ to HfO₂, which should shift nothing, yet its vacuum step lies 0.26 ± 0.05 V from that of the stack with no layer, for an unknown cause. So the zero of these shifts is unsure by about that much, and those from the blank were mostly more negative than the measured ones. This layer's mean shift is negative from the blank and positive from the stack with no layer, so the calculation doesn't show which way it moves a threshold.", "threshold_shift_of_all_cells_V": {"mean": -0.063, "standard_error": 0.071, "cells": 120, "mean_from_the_stack_with_no_layer": 0.221}, "r2SCAN": {"vacuum_step_hafnia_less_silica_eV": -1.569, "slab_gap_eV": 3.306, "highest_filled_state_shares": {"Si": 0.03, "O": 0.96, "Hf": 0.0, "Sc": 0.0, "Sn": 0.01}, "lowest_empty_state_shares": {"Si": 0.03, "O": 0.55, "Hf": 0.06, "Sc": 0.03, "Sn": 0.32}, "threshold_shift_V": -0.344, "largest_force_left_eV_per_angstrom": 0.067, "dopants": {"Sc": {"effective_coordination_number": 5.16, "oxygen_bond_angstrom": 2.092, "share_of_its_oxygens_on_Si": 0.27, "share_of_its_oxygens_on_Hf": 0.45}, "Sn": {"effective_coordination_number": 5.42, "oxygen_bond_angstrom": 2.06, "share_of_its_oxygens_on_Si": 0.5, "share_of_its_oxygens_on_Hf": 0.35}}, "Si_O_Si_bridges": 41, "oxygens_on_one_Si": 14, "O_O_bonds": 0}, "structure_from_the_learned_potentials": {"cell_angstrom": [10.5, 10.5, 29.0], "elements": "Si Si O O O O Si Si O Si Si Si O O Si O O O O O Si Si Si O Si Si O O Si Si O Si O O O O O Si Si O O O O O O O O O O O Si O Si O O O Si O O O Si O O O O O O O O Si Si O O O O O O O O Hf Hf O Hf Hf O O Hf O O Hf Hf O O O Hf O O O O O O O Hf O O Hf Hf Hf Hf O O Hf Hf O O O Hf Hf O O O O O O Hf O O Hf Hf O O O O Hf O O Hf O O O Hf O Hf O O Sc O O Sn O Sn Sn Sc O Sn O O O Sn Sn O O O O O O O", "tags": "01010001011101111101010101100000111011110001101110110101101000011001101012222211222222211221121212121111111222211221222111212212121221111122111111111111111111111111111", "positions_angstrom": [[0.085, 1.847, 6.343], [0.981, 8.077, 9.347], [5.733, 1.923, 9.005], [2.204, 4.878, 13.973], [9.48, 2.924, 5.712], [9.494, 8.159, 6.283], [8.336, 3.964, 6.339], [1.522, 8.605, 12.304], [6.788, 7.422, 6.053], [4.25, 4.283, 11.273], [5.793, 1.008, 10.351], [5.546, 2.299, 13.083], [6.843, 3.628, 5.764], [0.561, 9.203, 13.443], [4.373, 9.229, 11.165], [2.937, 5.193, 11.506], [5.474, 9.049, 12.34], [8.752, 1.41, 9.667], [8.656, 5.58, 6.234], [6.871, 10.343, 10.256], [0.212, 9.227, 6.634], [9.568, 3.881, 11.557], [4.4, 2.756, 8.61], [8.105, 4.545, 11.399], [8.275, 7.118, 6.715], [8.765, 7.612, 9.749], [1.155, 8.853, 10.751], [4.267, 8.167, 5.272], [3.259, 9.254, 6.022], [3.869, 7.798, 8.39], [1.657, 8.867, 5.911], [5.261, 3.991, 6.025], [9.392, 2.685, 12.605], [7.718, 7.005, 10.815], [5.776, 4.403, 18.014], [4.216, 2.88, 5.4], [3.066, 9.206, 12.24], [1.069, 1.244, 16.016], [6.966, 7.006, 14.414], [3.837, 3.369, 9.988], [1.594, 2.156, 5.794], [10.28, 0.24, 6.147], [2.362, 7.375, 8.818], [4.488, 8.176, 9.897], [10.364, 1.208, 14.892], [8.092, 7.309, 8.335], [6.187, 1.907, 11.65], [4.42, 3.408, 12.65], [5.04, 0.99, 13.938], [3.715, 9.208, 7.592], [7.042, 5.723, 11.549], [9.02, 9.179, 9.943], [5.203, 6.975, 5.951], [5.581, 5.194, 10.994], [8.313, 3.641, 7.919], [7.861, 0.658, 14.71], [8.458, 0.057, 10.592], [0.012, 2.103, 7.944], [10.289, 6.988, 9.634], [4.516, 6.73, 7.39], [3.172, 1.799, 6.071], [5.078, 5.465, 5.325], [3.427, 1.845, 7.682], [0.262, 4.867, 12.08], [9.992, 3.593, 10.014], [3.462, 0.288, 5.514], [4.916, 3.97, 7.637], [0.394, 1.189, 17.554], [1.844, 2.672, 15.929], [9.313, 2.744, 8.813], [1.687, 5.42, 12.512], [0.502, 9.185, 8.252], [8.002, 8.223, 14.277], [4.417, 4.357, 21.916], [1.94, 2.601, 23.673], [4.749, 6.106, 23.727], [9.999, 2.599, 23.728], [1.94, 6.104, 23.674], [3.201, 0.908, 18.178], [9.586, 6.142, 18.496], [3.306, 9.603, 22.2], [7.189, 9.605, 23.672], [5.894, 7.852, 23.302], [0.643, 4.349, 23.303], [4.417, 0.854, 21.916], [1.889, 7.854, 21.715], [0.642, 7.85, 23.302], [2.814, 8.319, 17.756], [10.001, 9.23, 16.062], [0.645, 0.85, 23.303], [8.557, 9.602, 22.2], [4.967, 2.722, 16.28], [8.292, 7.809, 18.135], [9.669, 0.851, 21.915], [4.398, 2.595, 18.288], [7.139, 7.85, 21.715], [5.061, 9.91, 16.059], [1.94, 9.602, 23.673], [0.495, 9.746, 19.479], [7.191, 6.105, 23.675], [8.317, 2.574, 20.003], [3.008, 9.584, 20.037], [6.973, 4.35, 19.669], [5.761, 0.899, 17.928], [5.75, 9.639, 19.707], [1.736, 7.947, 19.539], [1.692, 4.338, 19.552], [3.306, 6.106, 22.201], [5.892, 0.852, 23.303], [4.748, 9.602, 23.727], [7.187, 2.602, 23.672], [4.446, 9.666, 18.068], [9.491, 9.494, 18.131], [10.0, 6.1, 23.725], [1.889, 4.353, 21.717], [8.441, 0.784, 18.126], [8.556, 2.6, 22.201], [8.557, 6.101, 22.2], [4.746, 2.606, 23.728], [8.273, 9.564, 20.026], [0.478, 2.64, 19.63], [1.731, 6.414, 15.965], [9.667, 4.348, 21.916], [3.002, 2.618, 20.077], [3.306, 2.605, 22.2], [7.139, 0.852, 21.716], [2.017, 10.454, 15.891], [5.892, 4.354, 23.304], [9.43, 2.642, 18.245], [7.137, 4.354, 21.717], [8.304, 6.145, 20.104], [1.889, 0.855, 21.715], [9.668, 7.852, 21.913], [6.845, 7.864, 19.602], [0.343, 7.753, 17.955], [3.055, 6.272, 19.854], [6.977, 0.811, 19.6], [7.291, 5.934, 15.626], [4.418, 7.854, 21.914], [9.999, 9.6, 23.727], [1.735, 0.912, 19.553], [0.528, 6.078, 19.863], [4.441, 6.009, 18.26], [5.784, 6.052, 19.844], [3.151, 4.291, 18.174], [3.53, 6.386, 14.795], [5.786, 2.602, 19.799], [9.773, 4.18, 15.097], [1.461, 8.508, 16.111], [6.865, 6.063, 13.095], [6.282, 4.255, 15.983], [1.074, 4.494, 15.735], [6.188, 1.145, 15.86], [6.624, 3.077, 14.081], [4.63, 9.39, 14.155], [4.363, 0.247, 10.558], [5.398, 7.508, 14.562], [5.39, 7.799, 18.067], [8.799, 2.529, 14.495], [9.231, 9.824, 14.053], [7.777, 2.777, 16.36], [1.628, 7.025, 12.649], [4.546, 5.534, 16.186], [8.84, 0.004, 12.151], [2.999, 8.318, 14.769], [8.432, 4.452, 18.255], [0.385, 4.486, 17.762]]}, "structure_after_r2SCAN": {"cell_angstrom": [10.5, 10.5, 29.0], "elements": "Si Si O O O O Si Si O Si Si Si O O Si O O O O O Si Si Si O Si Si O O Si Si O Si O O O O O Si Si O O O O O O O O O O O Si O Si O O O Si O O O Si O O O O O O O O Si Si O O O O O O O O Hf Hf O Hf Hf O O Hf O O Hf Hf O O O Hf O O O O O O O Hf O O Hf Hf Hf Hf O O Hf Hf O O O Hf Hf O O O O O O Hf O O Hf Hf O O O O Hf O O Hf O O O Hf O Hf O O Sc O O Sn O Sn Sn Sc O Sn O O O Sn Sn O O O O O O O", "tags": "01010001011101111101010101100000111011110001101110110101101000011001101012222211222222211221121212121111111222211221222111212212121221111122111111111111111111111111111", "positions_angstrom": [[0.085, 1.847, 6.343], [0.982, 8.077, 9.333], [5.733, 1.923, 9.005], [2.284, 4.933, 13.818], [9.48, 2.924, 5.712], [9.494, 8.159, 6.283], [8.336, 3.964, 6.339], [1.593, 8.688, 12.265], [6.788, 7.422, 6.053], [4.28, 4.394, 11.151], [5.831, 1.04, 10.338], [5.599, 2.477, 12.966], [6.843, 3.628, 5.764], [0.624, 9.243, 13.422], [4.393, 9.309, 11.094], [2.972, 5.315, 11.346], [5.511, 9.189, 12.255], [8.738, 1.457, 9.657], [8.656, 5.58, 6.234], [6.901, 10.37, 10.267], [0.212, 9.227, 6.634], [9.612, 4.043, 11.46], [4.4, 2.756, 8.61], [8.143, 4.701, 11.351], [8.275, 7.118, 6.715], [8.775, 7.67, 9.724], [1.138, 8.855, 10.737], [4.267, 8.167, 5.272], [3.259, 9.254, 6.022], [3.869, 7.798, 8.39], [1.657, 8.867, 5.911], [5.261, 3.991, 6.025], [9.465, 2.837, 12.493], [7.709, 7.146, 10.811], [5.798, 4.749, 17.752], [4.216, 2.88, 5.4], [3.086, 9.351, 12.137], [1.112, 1.451, 15.836], [6.994, 7.204, 14.24], [3.825, 3.39, 9.965], [1.594, 2.156, 5.794], [10.28, 0.24, 6.147], [2.362, 7.375, 8.818], [4.5, 8.207, 9.881], [10.437, 1.404, 14.692], [8.092, 7.309, 8.335], [6.248, 2.006, 11.573], [4.482, 3.583, 12.552], [5.064, 1.193, 13.819], [3.715, 9.208, 7.592], [7.026, 5.834, 11.459], [9.046, 9.234, 9.891], [5.203, 6.975, 5.951], [5.613, 5.277, 10.821], [8.313, 3.641, 7.919], [7.909, 0.848, 14.592], [8.491, 0.1, 10.551], [0.012, 2.103, 7.944], [10.28, 7.005, 9.626], [4.516, 6.73, 7.39], [3.172, 1.799, 6.071], [5.078, 5.465, 5.325], [3.427, 1.845, 7.682], [0.296, 5.065, 11.954], [10.014, 3.664, 9.945], [3.462, 0.288, 5.514], [4.916, 3.97, 7.637], [0.379, 1.389, 17.35], [1.884, 2.876, 15.821], [9.313, 2.744, 8.813], [1.753, 5.521, 12.387], [0.502, 9.185, 8.252], [8.097, 8.337, 14.014], [4.48, 4.726, 21.631], [2.004, 2.97, 23.389], [4.813, 6.475, 23.443], [10.062, 2.968, 23.444], [2.004, 6.473, 23.39], [3.214, 1.251, 17.93], [9.631, 6.502, 18.213], [3.37, 9.972, 21.916], [7.252, 9.974, 23.388], [5.958, 8.221, 23.018], [0.706, 4.718, 23.019], [4.48, 1.223, 21.632], [1.952, 8.223, 21.43], [0.705, 8.219, 23.018], [2.933, 8.487, 17.521], [10.002, 9.478, 15.857], [0.708, 1.219, 23.019], [8.621, 9.971, 21.916], [4.999, 3.015, 16.042], [8.378, 8.175, 17.878], [9.732, 1.22, 21.631], [4.417, 2.94, 18.051], [7.203, 8.219, 21.431], [5.123, 10.192, 15.915], [2.004, 9.971, 23.389], [0.571, 10.058, 19.268], [7.254, 6.474, 23.39], [8.369, 2.932, 19.708], [3.095, 9.91, 19.742], [7.008, 4.72, 19.389], [5.749, 1.237, 17.734], [5.815, 9.975, 19.486], [1.804, 8.264, 19.279], [1.734, 4.695, 19.28], [3.369, 6.475, 21.916], [5.955, 1.222, 23.018], [4.812, 9.972, 23.443], [7.25, 2.971, 23.388], [4.463, 9.979, 17.903], [9.566, 9.889, 17.912], [10.063, 6.469, 23.441], [1.952, 4.722, 21.433], [8.441, 1.118, 17.854], [8.619, 2.969, 21.917], [8.62, 6.47, 21.916], [4.81, 2.975, 23.444], [8.346, 9.934, 19.755], [0.527, 2.987, 19.314], [1.72, 6.67, 15.624], [9.73, 4.718, 21.632], [3.046, 2.981, 19.799], [3.37, 2.974, 21.916], [7.202, 1.221, 21.432], [2.048, 10.651, 15.759], [5.955, 4.723, 23.02], [9.423, 2.992, 17.94], [7.2, 4.723, 21.433], [8.355, 6.508, 19.822], [1.953, 1.224, 21.431], [9.731, 8.221, 21.629], [6.918, 8.208, 19.322], [0.436, 8.097, 17.682], [3.116, 6.596, 19.615], [7.011, 1.167, 19.342], [7.363, 6.163, 15.462], [4.481, 8.224, 21.63], [10.062, 9.969, 23.443], [1.751, 1.272, 19.284], [0.569, 6.437, 19.594], [4.473, 6.395, 17.973], [5.825, 6.408, 19.564], [3.177, 4.656, 17.895], [3.55, 6.636, 14.499], [5.828, 2.973, 19.547], [9.839, 4.332, 14.985], [1.478, 8.722, 15.869], [6.72, 6.173, 12.994], [6.309, 4.521, 15.752], [1.158, 4.704, 15.55], [6.234, 1.41, 15.701], [6.696, 3.254, 13.931], [4.707, 9.618, 14.048], [4.384, 0.32, 10.496], [5.473, 7.774, 14.466], [5.493, 8.151, 17.807], [8.853, 2.703, 14.357], [9.275, 9.978, 13.955], [7.821, 3.053, 16.202], [1.839, 7.121, 12.647], [4.553, 5.81, 15.914], [8.954, 0.12, 12.08], [3.081, 8.57, 14.622], [8.477, 4.819, 17.983], [0.439, 4.841, 17.511]]}, "run_times": ["melt and quench of 2 cells with the learned potential PET-MAD, 64 runs (167 atoms): 2,119 to 5,516 s each on 4 vCPUs (AMD EPYC, Intel Xeon).", "r²SCAN relaxation, 127 runs (167 atoms): 116 to 1,240 s each on 16 vCPUs (AMD EPYC, Intel Xeon).", "HSE06 single point, 4 runs (167 atoms): 439 to 842 s each on 16 vCPUs (AMD EPYC, Intel Xeon)."]}